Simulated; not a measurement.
{"formula": "C18H24N2O10S2", "space_group": "P-1", "property": "band gap", "method": {"name": "HSE06, without phonons or spin–orbit coupling, but for the values that name the coupling", "program": "dft", "known_error": ""}, "notes": ["Coordinates of k are in the reciprocal axes of the conventional cell."], "values": {"band_gap_eV": 3.95, "gap_type": "direct", "valence_top_at": "zone-boundary point k = (0.5, 0, 0)", "conduction_bottom_at": "zone-boundary point k = (0.5, 0, 0)", "least_direct_gap_eV": 3.95, "band_gap_with_spin_orbit_eV": 3.95}, "structure": {"cell": {"a": 5.249, "b": 7.178, "c": 13.35, "alpha": 98.76, "beta": 90.47, "gamma": 97.82}, "sites": [["C", "2i", 0.0141, 0.4313, 0.2654], ["C", "2i", 0.0475, 0.5361, 0.5526], ["C", "2i", 0.0934, 0.1481, 0.8223], ["C", "2i", 0.1026, 0.4993, 0.3641], ["C", "2i", 0.1424, 0.0934, 0.633], ["C", "2i", 0.2319, 0.6697, 0.7519], ["C", "2i", 0.2714, 0.1673, 0.7345], ["C", "2i", 0.291, 0.6438, 0.5725], ["C", "2i", 0.3839, 0.709, 0.6708], ["H", "2i", 0, 0.0025, 0.8206], ["H", "2i", 0.0572, 0.7613, 0.1775], ["H", "2i", 0.1234, 0.2058, 0.9801], ["H", "2i", 0.1361, 0.4544, 0.202], ["H", "2i", 0.2095, 0.0563, 0.4901], ["H", "2i", 0.2926, 0.5805, 0.3755], ["H", "2i", 0.3411, 0.3429, 0.9235], ["H", "2i", 0.374, 0.1123, 0.9249], ["H", "2i", 0.3526, 0.3162, 0.7346], ["H", "2i", 0.4355, 0.0901, 0.7408], ["H", "2i", 0.4126, 0.6783, 0.5111], ["H", "2i", 0.4259, 0.21, 0.3157], ["O", "2i", 0.085, 0.9769, 0.3784], ["O", "2i", 0.1485, 0.7547, 0.9438], ["O", "2i", 0.2988, 0.111, 0.5576], ["O", "2i", 0.4931, 0.5677, 0.8932], ["O", "2i", 0.4543, 0.0959, 0.121], ["N", "2i", 0.2436, 0.2063, 0.9195], ["S", "2i", 0.3633, 0.7299, 0.8769]], "relaxed_in": "r²SCAN+rVV10", "starting_structure": "a measured one from the Crystallography Open Database"}, "ground_state": {"method": "r²SCAN+rVV10", "program": "dft", "energy_above_hull_meV_per_atom": 150, "band_gap_eV": 3.27, "magnetic_order": "none"}, "notes_on_the_results": {"notes": ["Spin–orbit coupling doesn't change the gap in r²SCAN on this structure, and so is taken not to change HSE06's.", "The remaining notes are on the crystal's structure and ground state.", "Its volume ends 6% smaller than in the measured structure from which it began. The calculation leaves out thermal and zero-point expansion."]}, "run_times": {"this_property": ["HSE06 single point with band energies (56 atoms, 12 k-points, bands at 6 k-points): 20 s on 16 vCPUs (AMD EPYC).", "r²SCAN single point, 2 runs (56 atoms): 9 s (24 k-points) and 11 s (80 k-points) on 16 vCPUs.", "r²SCAN single point with band energies, 3 runs (56 atoms, 24 k-points): from 8 s (bands at 30 k-points) to 17 s (bands at 111 k-points) on 16 vCPUs (AMD EPYC), summing to 36 s.", "r²SCAN+SOC single point with band energies (56 atoms, 24 k-points, with a search for the band edges over many further k-points): 19 s on 16 vCPUs (AMD EPYC).", "Together these used 25 vCPU-minutes.", "Of these, the runs added for a study of the band edges with spin–orbit coupling (methods run: r²SCAN, r²SCAN+SOC) used 20 vCPU-minutes.", "A calculation may also rest on runs that weren't added for it."]}}